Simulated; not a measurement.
{"formula": "Nd(CH4O)(C3H4O2N5)2Cl·H2O", "space_group": "P-1", "property": "a calculation that gave no result", "of": {"calculation": "the study of doping limits"}, "method": {"name": "the study of doping limits, for the crystal as relaxed in r²SCAN+rVV10", "program": "VASP 6.6.1"}, "notes": ["The remaining notes are on the crystal's structure and ground state.", "Nd is calculated as trivalent, with its 4f electrons held in the core, so their moment and levels are left out. Its PAW file is pslibrary's, regenerated with an added f projector that was set by agreement with VASP.", "The gap in r²SCAN+rVV10 is usually too narrow, but the 4f levels that are left out, above all Pr's and Tb's, can really lie inside a wide gap, and make the real one narrower still."], "structure": {"cell": {"a": 8.862, "b": 10.005, "c": 9.76, "alpha": 65.53, "beta": 71.71, "gamma": 85.7}, "sites": [["Nd", "2i", 0.1107, 0.0616, 0.1723], ["C", "2i", 0.0838, 0.7952, 0.5473], ["C", "2i", 0.1251, 0.7755, 0.0349], ["C", "2i", 0.1676, 0.6658, 0.6383], ["C", "2i", 0.2425, 0.6685, 0.0993], ["C", "2i", 0.2985, 0.0325, 0.588], ["C", "2i", 0.3255, 0.5613, 0.4443], ["C", "2i", 0.373, 0.5511, 0.9092], ["O", "2i", -0.0128, 0.8549, 0.626], ["O", "2i", 0.0762, 0.7643, 0.9325], ["O", "2i", 0.0851, 0.8703, 0.0907], ["O", "2i", 0.1222, 0.8346, 0.4005], ["O", "2i", 0.1629, 0.0695, 0.69], ["O", "2i", 0.2748, 0.1346, 0.8924], ["N", "2i", 0.1149, 0.4321, 0.6356], ["N", "2i", 0.19, 0.4206, 0.1313], ["N", "2i", 0.1807, 0.3612, 0.551], ["N", "2i", 0.2052, 0.559, 0.5712], ["N", "2i", 0.2401, 0.3437, 0.0503], ["N", "2i", 0.2726, 0.5523, 0.0453], ["N", "2i", 0.3107, 0.4358, 0.4312], ["N", "2i", 0.3542, 0.4189, 0.9115], ["N", "2i", 0.4419, 0.6683, 0.3542], ["N", "2i", 0.4697, 0.6647, 0.7911], ["H", "2i", 0.0942, 0.6103, 0.7609], ["H", "2i", 0.1506, 0.1773, 0.6327], ["H", "2i", 0.1925, 0.6179, 0.2276], ["H", "2i", 0.2238, 0.1088, 0.8299], ["H", "2i", 0.279, 0.7089, 0.6357], ["H", "2i", 0.2736, 0.0405, 0.4823], ["H", "2i", 0.3547, 0.7294, 0.0674], ["H", "2i", 0.3249, 0.9206, 0.6548], ["H", "2i", 0.3723, 0.0816, 0.8862], ["H", "2i", 0.4013, 0.1066, 0.5539], ["H", "2i", 0.4117, 0.7731, 0.3341], ["H", "2i", 0.4435, 0.3618, 0.2907], ["H", "2i", 0.4978, 0.7485, 0.8139], ["H", "2i", 0.4773, 0.3448, 0.7399], ["Cl", "2i", 0.4305, 0.043, 0.177]], "relaxed_in": "r²SCAN+rVV10", "starting_structure": "a measured one from the Crystallography Open Database"}, "ground_state": {"method": "r²SCAN+rVV10", "program": "our DFT code", "energy_above_hull_meV_per_atom": 209, "magnetic_order_without_4f_moments": "none"}, "notes_on_the_results": {"notes": ["It was stopped before it finished."]}, "run_times": {"this_calculation": ["Our DFT code, r²SCAN single point, 2 runs (78 atoms): 15 s (18 k-points) and 33 s (60 k-points) on 16 vCPUs (AMD EPYC).", "Our DFT code, r²SCAN single point with band energies, 3 runs (78 atoms): from 20 s (36 k-points, bands at 4 k-points) to 37 s (18 k-points, bands at 53 k-points) on 16 vCPUs (AMD EPYC), summing to 87 s.", "Our DFT code, HSE06 single point with band energies (78 atoms, 8 k-points, bands at 3 k-points): 4.0 min on 32 vCPUs (AMD EPYC).", "Our DFT code, r²SCAN DFPT Γ-point phonons, permittivity and Born charges with their ground state (78 atoms, 18 k-points): 2.8 h on 16 vCPUs (AMD EPYC).", "Our DFT code, RPA@r²SCAN dielectric matrix at one q-point with its ground state (78 atoms, 1 k-point, 3,113 empty bands, 100 eV screening cutoff): 1.8 min on 16 vCPUs (AMD EPYC).", "Our DFT code, r²SCAN DFPT permittivity and Born charges with their ground state (78 atoms, 18 k-points): 7.7 min on 16 vCPUs (AMD EPYC).", "pydefect, finite-size charge corrections, 863 runs: 2 to 4 s each on 4 vCPUs, summing to 34 min.", "Our DFT code, DD-RSH-CAM's screened stand-in single point with band energies (78 atoms, 8 k-points, bands at 3 k-points): 5.7 min on 32 vCPUs (Intel Xeon).", "Our DFT code, DD-RSH-CAM single point (78 atoms, 8 k-points): 6.2 min on 32 vCPUs (Intel Xeon)."]}}